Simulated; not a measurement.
{"formula": "MnI2", "space_group": "P-3m1", "property": "a U for most anions' p and metals' d shells, and the gap", "method": {"name": "ACBN0, starting from the crystal as relaxed in r²SCAN+U+rVV10 (U = 1.7 eV on Mn)", "program": "Octopus 16.4; Quantum ESPRESSO 7.5", "run_in": "PBEsol+U by ACBN0", "as_run": ["Octopus calculated a U, less its J, for each shell below, from its own orbitals and occupations by ACBN0, self-consistently in PBEsol, starting from the ground state's magnetic order, without spin–orbit coupling and with no atom moved."], "by_quantity": ["band gap: PBEsol with ACBN0's U's"], "in_general": "ACBN0 gives most anions' p shells and most metals' filled or filling d shells a U, from their Hartree–Fock energy, self-consistently in PBEsol without spin–orbit coupling. Its orbitals aren't orthogonalised, which can change gaps by 1 eV. A magnet starts from its ground state's order, and its orbitals' states aren't searched. On 67 crystals, four magnetic, our tests missed measured gaps by 0.5 eV on average, and by up to 2.4. Octopus calculates the U's and the bands, and Quantum ESPRESSO checks the gap with the same U's. Our own scripts read the gaps from them."}, "notes": ["Octopus calculated a U, less its J, for each shell below, from its own orbitals and occupations by ACBN0, self-consistently in PBEsol, starting from the ground state's magnetic order, without spin–orbit coupling and with no atom moved.", "Hubbard U: Mn 3d 11.77 and I 5p 4.65 eV. No other shell gets one. A state counts towards a U by its share on that shell, so the U is smaller, often by half, where the shell's band mixes with another.", "The band edges were sought on the k-mesh, and at the ground state's own edges and nearest valleys."], "values": {"band_gap_by_ACBN0_in_eV": 3.97, "mean_U_of_the_most_electronegative_anion's_p_shell_by_ACBN0_in_eV": 4.7}, "structure": {"cell": {"a": 4.144, "c": 6.843}, "sites": [["Mn", "1a", 0, 0, 0], ["I", "2d", "1/3", "2/3", 0.2438]], "relaxed_in": "r²SCAN+U+rVV10 (U = 1.7 eV on Mn)", "starting_structure": "a calculated one from the Materials Project"}, "notes_on_the_results": {"notes": ["Band gap: those U's give 3.97 eV (Quantum ESPRESSO, which checks it, gives 3.99 eV). In plain PBEsol, on the same structure, the gap is 1.19 eV.", "Moments in those shells, with the ground state's in atomic spheres after them: Mn 3d 4.85 (4.63) μB."]}, "run_times": {"this_calculation": ["Octopus, PBEsol ACBN0 self-consistent DFT+U ground state with a second run without U (6 atoms, 32 k-points, 24×24×82 real-space grid, spin-polarised): 12 min on 16 vCPUs (AMD EPYC)."]}}